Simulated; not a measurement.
{"formula": "TlBiCdCl6", "space_group": "P-31c", "property": "electric field gradients and quadrupole couplings", "method": {"name": "r²SCAN+rVV10", "program": "dft", "known_error": "In our tests on 74 crystals, 83 quadrupole couplings of various elements lay typically 10% from the measured ones, and within 25% four times in five, though small ones can be far off."}, "notes": ["The gradients are for atoms at rest. Vzz is the tensor's principal value of largest size. A coupling is the size of eQVzz/h, for the isotope's tabulated quadrupole moment Q (Stone, IAEA, INDC(NDS)-0833, 2021, and for Bi arXiv:2503.19488). The gradients are calculated with harder PAW data than usual, which can change the gradients at elements other than Bi by about a tenth.", "Spin–orbit coupling is left out, which can move the gradients at and beside Tl and Bi. In our tests it moved some heavy elements' by next to nothing, and Bi's in Bi₂Se₃ by over half.", "The remaining notes are on the crystal's structure and ground state.", "Without spin–orbit coupling, the gap in r²SCAN+rVV10 of a compound of Pb, Bi or Po can be far wider than the real one, as it is in PbTe and Bi₂Te₃.", "With spin–orbit coupling a gap in r²SCAN+rVV10 is usually too narrow, so it needn't be nearer the real one than the gap without."], "structure": {"cell": {"a": 6.959, "c": 13.287}, "sites": [["Tl", "2b", 0, 0, 0], ["Bi", "2c", "1/3", "2/3", 0.25], ["Cd", "2d", "2/3", "1/3", 0.25], ["Cl", "12i", 0.0096, 0.3785, 0.6343]], "relaxed_in": "r²SCAN+rVV10", "starting_structure": "a calculated one from the Alexandria database"}, "values": {"sites": {"Tl": {"Vzz_1e21_V_per_m2": -0.35, "asymmetry": 0.0}, "Bi": {"Vzz_1e21_V_per_m2": 2.13, "asymmetry": 0.0, "Vzz_axis": "along c", "isotope": "209Bi", "quadrupole_coupling_size_MHz": 21.8, "highest_NQR_line_MHz": 3.63}, "Cd": {"Vzz_1e21_V_per_m2": -0.153, "asymmetry": 0.0}, "Cl": {"Vzz_1e21_V_per_m2": -8.55, "asymmetry": 0.56, "isotope": "35Cl", "quadrupole_coupling_size_MHz": 16.9, "highest_NQR_line_MHz": 8.87}}}, "ground_state": {"method": "r²SCAN+rVV10", "program": "dft", "energy_above_hull_meV_per_atom": 31, "magnetic_order": "none"}, "notes_on_the_results": {"notes": ["By Löwdin's projections, Bi's p orbital along the axis of Vzz holds 0.59 electrons, and the two across it 0.61 each on average. These counts move charge from anions to cations, so they compare only between sites with like neighbours, and to about 0.03 electron. In our tests an imbalance of under 0.2 electron followed the gradient poorly."]}, "run_times": {"this_property": ["r²SCAN+rVV10 single point with electric field gradients (18 atoms, 75 k-points, 800 eV cutoff): 2.4 min on 4 vCPUs (Intel Xeon).", "r²SCAN+rVV10 single point (18 atoms, 75 k-points): 45 s on 4 vCPUs (Intel Xeon).", "Together these used 13 vCPU-minutes."]}}